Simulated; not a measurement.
{"formula": "Zr6RhAu5", "space_group": "C2/m", "property": "Mössbauer parameters", "of": {"nucleus": "197Au"}, "method": {"name": "r²SCAN", "program": "dft", "known_error": "Those of linear gold(I) were 11 to 38% too small, and those of square-planar gold(III) up to 1.9 mm/s off, most of all where the measured one is near zero. These runs use the DFT code's usual PAW data, as the ground state did."}, "notes": ["The hyperfine field rests on the calculated magnetic order, leaves out its orbital and dipolar parts, which can be as large, and isn't given as a value. It has hardly been tested at this nucleus, and may be several times off.", "Spin–orbit coupling is left out, which can move the gradients at and beside Au. In our tests it moved some heavy elements' by next to nothing, and Bi's in Bi₂Se₃ by over half.", "The gradients are those of the magnetic state, whose order, uneven filling of the orbitals or slight distortion can give a site a gradient or an asymmetry that the structure's symmetry forbids.", "The line was fitted to shifts from −1.47 to +2.45 mm/s, so one outside that range may be further off."], "caution": "The crystal's structure or ground state is in some doubt; see the notes after the results.", "values": {"sites": {"Au1": {"isomer_shift_mm_per_s": null, "quadrupole_splitting_mm_per_s": -1.76, "Vzz_1e21_V_per_m2": -15.5, "asymmetry": 0.67, "Vzz_axis": "at 55° to its shortest bond (to Zr)", "contact_hyperfine_field_T": null}, "Au2": {"isomer_shift_mm_per_s": null, "quadrupole_splitting_mm_per_s": 1.35, "Vzz_1e21_V_per_m2": 12.5, "asymmetry": 0.36, "Vzz_axis": "along b", "contact_hyperfine_field_T": null}, "Au3": {"isomer_shift_mm_per_s": null, "quadrupole_splitting_mm_per_s": -1.26, "Vzz_1e21_V_per_m2": -11.6, "asymmetry": 0.41, "Vzz_axis": "towards a neighbouring Au", "contact_hyperfine_field_T": null}}}, "structure": {"cell": {"a": 14.618, "b": 6.508, "c": 5.049, "beta": 104.53}, "sites": [["Zr", "4g", 0, 0.2452, 0], ["Zr", "8j", 0.1608, 0.2441, 0.7179], ["Rh", "2c", 0, 0, 0.5], ["Au", "2d", 0, 0.5, 0.5], ["Au", "4i", 0.1703, 0, 0.2489], ["Au", "4i", 0.3306, 0, 0.7504]], "relaxed_in": "r²SCAN", "starting_structure": "a calculated one from the Alexandria database"}, "ground_state": {"method": "r²SCAN", "program": "dft", "energy_above_hull_meV_per_atom": 77, "magnetic_order": "antiferromagnetic"}, "notes_on_the_results": {"notes": ["The parameters are for atoms at rest. Velocities are for the γ ray of 77.3 keV. The splitting has the sign of eQVzz, for the ground level's tabulated quadrupole moment Q of +547 mb (Stone, IAEA, INDC(NDS)-0833, 2021). A site's number counts its element's sites in the structure's order.", "At Au1 the isomer shift comes out as +5.30 mm/s.", "At Au1 the calculation gives a contact hyperfine field of zero.", "At Au2 the isomer shift comes out as +5.12 mm/s.", "At Au2 the calculation gives a contact hyperfine field of size 8.5 T.", "At Au3 the isomer shift comes out as +5.16 mm/s.", "At Au3 the calculation gives a contact hyperfine field of size 9.1 T.", "By Löwdin's projections in the DFT code, Au1's d orbitals hold 9.50 electrons, and dxy + dx²−y² − (dxz + dyz)/2 − dz² is +0.02, with z along the axis of Vzz; Au2's d orbitals hold 9.52 electrons, and dxy + dx²−y² − (dxz + dyz)/2 − dz² is −0.03, with z along the axis of Vzz; Au3's d orbitals hold 9.54 electrons, and dxy + dx²−y² − (dxz + dyz)/2 − dz² is +0.02, with z along the axis of Vzz. These counts move charge from anions to cations, so they compare only between sites with like neighbours, and to about 0.03 electron. A positive imbalance makes Vzz more positive, but uneven p orbitals, which aren't counted, often outweigh it.", "The isomer shift is against a source in Pt, from the density at the nucleus by a straight line that is fitted to the measured shifts of 12 sites. It misses those by nearly a fifth of their range, so the shift isn't given as a value.", "The remaining notes are on the crystal's structure and ground state.", "The crystal's relaxation began in space group Immm with 12 atoms in the primitive cell, and didn't keep that symmetry.", "DFT often gives a metal weak moments that the real one lacks, so this one's may not be real."]}, "run_times": {"this_property": ["r²SCAN single point with electric field gradients (24 atoms, 480 k-points, spin-polarised): 11 min on 16 vCPUs (Intel Xeon).", "r²SCAN single point with electric field gradients on a coarser k-mesh as a check (24 atoms, 200 k-points, spin-polarised): 2.9 min on 16 vCPUs (Intel Xeon).", "r²SCAN single point (24 atoms, 200 k-points, spin-polarised): 5.3 min on 16 vCPUs (Intel Xeon).", "Together these used 5.0 vCPU-hours."]}}